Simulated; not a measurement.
{"title": "SiH₂Cl* → SiHCl* + H*, at the two atoms of one dimer (Si–SiH₂Cl and Si–Cl) on Si(001)-2×1, strained by −1.5% in its plane", "sort": "decomposition of an adsorbed fragment", "process": "epitaxy on Si from the vapour, or its doping, pretreatment or contamination", "equation": "SiH₂Cl* → SiHCl* + H*", "surface": "Si(001)-2×1, strained by −1.5% in its plane: rows of dimers, eight to a cell. It is clean but for the reacting site. The site is the two atoms of one dimer (Si and Si), of which the first bears SiH₂Cl and the second Cl. In the equation, * marks a group on the surface.", "series": [{"series": "decomposition of an adsorbed fragment, as the strain changes (reaction: SiH₂Cl* → SiHCl* + H*; crystal: Si; face: (001)-2×1; cover of the other sites: none; other atom's group: Cl; at the two atoms of one dimer (Si–SiH₂Cl and Si–Cl))", "what_changes": "the strain", "here": "strained by −1.5% in its plane"}, {"series": "decomposition of an adsorbed fragment, as the reaction changes (crystal: Si; face: (001)-2×1; cover of the other sites: none; other atom's group: Cl; strain: strained by −1.5% in its plane; at the two atoms of one dimer (Si–SiH₂Cl and Si–Cl))", "what_changes": "the reaction", "here": "SiH₂Cl* → SiHCl* + H*"}, {"series": "decomposition of an adsorbed fragment, as the crystal changes (reaction: SiH₂Cl* → SiHCl* + H*; face: (001)-2×1; cover of the other sites: none; site: the two atoms of one dimer; other atom's group: Cl; strain: strained by −1.5% in its plane)", "what_changes": "the crystal", "here": "Si, at the two atoms of one dimer (Si–SiH₂Cl and Si–Cl)"}], "method": {"slab": "The slab has 7 atomic layers, and was built, before its strain, at the bulk's r²SCAN+rVV10 lattice constants. Its lowest two layers are held, as is the underside's ending of H. The top's reconstruction and cover were chosen, and weren't tested against others. For this record DFT relaxed all but the 64 held atoms of the slab's 149 (Si₁₁₃H₃₄Cl₂), in a periodic cell of 15.14 by 15.14 Å at 90° (2.29 nm²) that is 25 Å high.", "dft": "Plane-wave PAW DFT in our DFT code, with a cutoff of 510 eV (around which the plane waves fade out), the single k-point (0.25, 0.25), Gaussian smearing of 0.02 eV and a dipole correction. Structures were converged on r²SCAN+rVV10's own forces, to 0.03 eV/Å unless a doubt says otherwise, by our optimiser, in which a learned potential only chooses the next point. Each energy is then a single point with a search for lower electronic states, magnetic ones included. The values in HSE06-D3(BJ), rev-vdW-DF2 and RPBE are such single points on r²SCAN+rVV10's structures, and not those methods' own minima or saddles. RPBE has no dispersion term, so can put a state that dispersion binds, as it does a large adsorbed molecule, far too high.", "search": "Paths were searched with the potential PET-MAD (PET-MAD-S 1.6, learned from r²SCAN without spin), with D3(BJ) added. From 13 choices of reacting atoms it relaxed 112 poses with the bonds half made, tried to climb from 19 of them to saddles, and drove the bonds from 10 other starts, and found 4 paths, repeats included. The choices were of these sorts: the group's H moves to a surface Si atom that is two bonds from its site, and its Si atom bonds to a surface Si atom that is bonded to its site; the group's H moves to a surface Si atom that is two bonds from its site, and its Si atom bonds to a surface Si atom that is two bonds from its site; the group's H moves to a surface Si atom that is two bonds from its site, and its Si atom bonds to a surface Si atom that is three or more bonds from its site; the group's H moves to a surface Si atom that is three or more bonds from its site, and its Si atom bonds to a surface Si atom that is bonded to its site; the group's H moves to a surface Si atom that is three or more bonds from its site, and its Si atom bonds to a surface Si atom that is two bonds from its site; the group's H moves to a surface Si atom that is three or more bonds from its site, and its Si atom bonds to a surface Si atom that is three or more bonds from its site. 2 of the lowest paths were then tried in DFT. The record gives one that runs downhill from the gas if there is one, and otherwise the lowest, preferring those without side reactions. Each saddle has a negative curvature in DFT, and was followed down on both sides. A lower path, or another reaction altogether, may exist.", "zero_point_terms": "They are harmonic, from the vibrations of 13 atoms at and around the reacting bonds, with all the others held. Each is for r²SCAN+rVV10's own states, and needn't suit a method whose value is between others.", "warnings": "The optimiser's points go through the program's interface for dynamics, which can warn of a trajectory's energy whenever the search jumps to an unrelated structure. A real change of electronic state at a given structure shows against its single point, and is then listed as a doubt."}, "known_errors": ["This sort of step missed our check against measurements. Against a barrier that we estimated from the measured lifetime of SiH₃ on Si(001) and an assumed prefactor, with zero-point terms added and the lowest of our mechanisms, r²SCAN+rVV10 was 0.34 eV too low (36% of its size). On the same structures the error was 0.34 eV (37%) in HSE06-D3(BJ), 0.53 eV (56%) in rev-vdW-DF2, 0.40 eV (43%) in RPBE.", "In 94 random steps of this kind, a second search with two to four times the tries found a path more than 0.1 eV lower, or one with no barrier, in 6, where barriers averaged 1.0 eV. Six slower ones hadn't ended, and neither search can find a mechanism that wasn't among its routes.", "On our structures, mostly of non-metals, VASP's single points repeated 133 of r²SCAN+rVV10's barriers to 0.008 eV on average (1% of their mean size), and 159 reaction energies to 0.012 eV (1%). A finer k-mesh moved such values by under 0.01 eV on average (under 1%), and by 0.17 eV at most.", "Energies are electronic ones, extrapolated to no smearing, with no zero-point, thermal or entropy terms and no spin–orbit coupling. They hold for this slab and coverage, and the slab's size wasn't varied for this case."], "doubts": ["Some of these results are doubtful; see the notes after them."], "reacting_bonds": {"site_and_mechanism": "the group's H moves to a surface Si atom that is three or more bonds from its site, and its Si atom bonds to a surface Si atom that is two bonds from its site", "bonds_to_form": ["H149–Si10", "Si146–Si15"], "bonds_to_break": ["Si146–H149"]}, "outcome": "Two saddles were found on the path.", "values": [{"quantity": "barrier", "definition": "The energy of saddle 1 less that of the surface before the step. It's the path's largest rise from a minimum to a later saddle. The path itself starts 0.37 eV above the latter, and no barrier between those two was calculated.", "eV": {"r²SCAN+rVV10": 0.96, "HSE06-D3(BJ)": 1.08, "rev-vdW-DF2": 1.08, "RPBE": 1.12}, "agreement": "The slab's 3 methods with dispersion span 0.12 eV, or 13% of r²SCAN+rVV10's value.", "zero_point_term_to_add_eV": {"r²SCAN+rVV10": -0.1}}, {"quantity": "reverse barrier", "definition": "The energy of saddle 1 less that of the path's end. It's the largest such rise on the way back from the path's end.", "eV": {"r²SCAN+rVV10": 1.48, "HSE06-D3(BJ)": 1.49, "rev-vdW-DF2": 1.27, "RPBE": 1.26}, "agreement": "The slab's 3 methods with dispersion span 0.22 eV, or 15% of r²SCAN+rVV10's value.", "zero_point_term_to_add_eV": {"r²SCAN+rVV10": -0.11}}, {"quantity": "reaction energy", "definition": "The energy of the path's end less that of the surface before the step. It's negative where the step releases energy. The product is the minimum in which this path ends, and may not be the lowest.", "eV": {"r²SCAN+rVV10": -0.52, "HSE06-D3(BJ)": -0.41, "rev-vdW-DF2": -0.19, "RPBE": -0.14}, "agreement": "The slab's 3 methods with dispersion agree on the sign, and span 0.33 eV, or 63% of r²SCAN+rVV10's value. RPBE, without dispersion, has the same sign as r²SCAN+rVV10.", "zero_point_term_to_add_eV": {"r²SCAN+rVV10": 0.01}}, {"quantity": "reaction energy to the lowest product found", "definition": "The same equation's energy, to the lowest product of a separate search over sites and conformers, which was built by rule and relaxed by DFT. No path to that product was calculated. This case's series take this value. Its route or site, before it relaxed: the group's Si atom bridges to a Si atom of the next dimer along the row, and what it loses takes that dimer's other atom. In it Si15 is bonded to Si27, Si16, Si146 and Si31; Si16 is bonded to H148, Si28, Si32 and Si15; Si146 is bonded to H149, Cl147, Si11 and Si15; H148 is bonded to Si16. Its total moment in r²SCAN+rVV10 is 0.0 μB, unlike that of the path's end.", "eV": {"r²SCAN+rVV10": -0.93, "HSE06-D3(BJ)": -0.86, "rev-vdW-DF2": -0.79, "RPBE": -0.83}, "agreement": "The slab's 3 methods with dispersion agree on the sign, and span 0.14 eV, or 15% of r²SCAN+rVV10's value. RPBE, without dispersion, has the same sign as r²SCAN+rVV10."}], "rate_constants": {"about": "log₁₀ of rates in s⁻¹ over one saddle at one site, by harmonic transition-state theory. Each takes its method's energies, and r²SCAN+rVV10's quantum vibrations of the atoms that the zero-point terms cover, with those under 50 cm⁻¹ raised to that. The spread is that of the methods with dispersion. It isn't the whole error, since tunnelling, other paths, anharmonic motion and the other atoms' entropy are left out. None is given where a barrier is too low for the theory, or from a molecule that the method binds by under 3kT. They haven't been checked against measurements, and aren't rates of growth or etching.", "tables": [{"of": "From the surface before the step over saddle 1.", "rates": [{"celsius": 400, "log10_per_second": {"r²SCAN+rVV10": 6.1, "HSE06-D3(BJ)": 5.2, "rev-vdW-DF2": 5.2, "RPBE": 4.9}, "spread_in_decades": 0.9}, {"celsius": 600, "log10_per_second": {"r²SCAN+rVV10": 7.6, "HSE06-D3(BJ)": 6.9, "rev-vdW-DF2": 6.9, "RPBE": 6.7}, "spread_in_decades": 0.7}, {"celsius": 800, "log10_per_second": {"r²SCAN+rVV10": 8.6, "HSE06-D3(BJ)": 8.0, "rev-vdW-DF2": 8.0, "RPBE": 7.8}, "spread_in_decades": 0.6}, {"celsius": 1000, "log10_per_second": {"r²SCAN+rVV10": 9.3, "HSE06-D3(BJ)": 8.8, "rev-vdW-DF2": 8.8, "RPBE": 8.6}, "spread_in_decades": 0.5}]}, {"of": "Backwards from the path's end over saddle 1.", "rates": [{"celsius": 400, "log10_per_second": {"r²SCAN+rVV10": 3.3, "HSE06-D3(BJ)": 3.2, "rev-vdW-DF2": 4.8, "RPBE": 4.9}, "spread_in_decades": 1.6}, {"celsius": 600, "log10_per_second": {"r²SCAN+rVV10": 5.7, "HSE06-D3(BJ)": 5.7, "rev-vdW-DF2": 6.9, "RPBE": 7.0}, "spread_in_decades": 1.2}, {"celsius": 800, "log10_per_second": {"r²SCAN+rVV10": 7.3, "HSE06-D3(BJ)": 7.2, "rev-vdW-DF2": 8.2, "RPBE": 8.3}, "spread_in_decades": 1.0}, {"celsius": 1000, "log10_per_second": {"r²SCAN+rVV10": 8.3, "HSE06-D3(BJ)": 8.3, "rev-vdW-DF2": 9.1, "RPBE": 9.2}, "spread_in_decades": 0.8}]}]}, "notes": ["The search met a form of the surface 0.05 eV below the one that it began from, and energies count from the lower. A state that doesn't share that form may be too high by about as much.", "HSE06-D3(BJ)'s values are less sure, since the program warned of the surface before the step, saddle 1, saddle 2 and the path's end (dispersion reference change)."], "states": {"about": "All of these are r²SCAN+rVV10's, unless a key names another method. An atom's number is its place in the cell, and a bonded neighbour is any atom within about 1.3 times the sum of the covalent radii, which at a saddle can be a mere contact. Energies count from the surface before the step, with any arriving gas far away. An imaginary wavenumber is from DFT's curvature along a direction that the optimiser's model gave, so its size is a lower limit. Stiff vibrations are the harmonic ones above 1300 cm⁻¹, of the atoms around the reacting bonds alone. Bader's charges are left out where their basins were doubtful, and on a slab with covalent bonds between like atoms, where their signs can mislead. Löwdin's are on another scale, and are too positive by the electrons that their orbitals miss, as their mean shows. Atoms' moments are Hirshfeld's. A slab's gap and edges are those of the whole thin slab at its k-points, surface states and underside included, so they aren't the material's own. Those points omit Γ, so they can overstate even the slab's gap, and serve only to compare states. The dipole is the whole cell's, and is positive where its positive end is on top.", "in_order": [{"state": "the surface before the step", "is": "a minimum", "energy_eV": 0.0, "lengths_Å": {"H149–Si10": 6.02, "Si146–Si15": 4.78, "Si146–H149": 1.48}, "stiff_vibrations_per_cm": [2216, 2231], "bonded_neighbours_Å": {"Si10": "Si26 2.31, Si22 2.31, Si9 2.34", "Si15": "Si31 2.31, Si27 2.32, Si16 2.32", "Si146": "H148 1.48, H149 1.48, Cl147 2.08, Si11 2.33", "H149": "Si146 1.48"}, "loewdin_charges_e": {"Si10": 0.26, "Si15": 0.24, "Si146": 0.65, "H149": -0.06, "mean of all atoms": 0.04}, "gap_eV": {"r²SCAN+rVV10": 0.81, "HSE06-D3(BJ)": 1.19}, "band_edges_from_the_vacuum_eV": {"r²SCAN+rVV10": {"highest_filled": -5.43, "lowest_empty": -4.63}, "HSE06-D3(BJ)": {"highest_filled": -5.61, "lowest_empty": -4.42}}, "dipole_e_Å": -0.32}, {"state": "the path's start", "is": "a minimum", "energy_eV": 0.37, "lengths_Å": {"H149–Si10": 3.72, "Si146–Si15": 4.06, "Si146–H149": 1.49}}, {"state": "saddle 1", "is": "a saddle", "energy_eV": 0.96, "lengths_Å": {"H149–Si10": 1.63, "Si146–Si15": 4.29, "Si146–H149": 1.99}, "angles_deg": {"Si146–H149–Si10": 150, "H149–Si146–Si15": 108}, "imaginary_wavenumber_per_cm": 747, "stiff_vibrations_per_cm": [1301, 2185], "bonded_neighbours_Å": {"Si10": "H149 1.63, Si26 2.33, Si22 2.34, Si9 2.42", "Si15": "Si16 2.32, Si31 2.37, Si27 2.39", "Si146": "H148 1.49, Cl147 2.06, Si11 2.35", "H149": "Si10 1.63"}, "loewdin_charges_e": {"Si10": 0.15, "Si15": -0.13, "Si146": 0.55, "H149": -0.07, "mean of all atoms": 0.04}, "moments_muB": {"cell": 2.0, "Si9": 0.61, "Si146": 0.34, "Si10": 0.23}, "gap_eV": {"r²SCAN+rVV10": 0.54, "HSE06-D3(BJ)": 0.78}, "dipole_e_Å": -0.3}, {"state": "intermediate 1", "is": "a minimum", "energy_eV": 0.67, "lengths_Å": {"H149–Si10": 1.49, "Si146–Si15": 4.06, "Si146–H149": 3.5}}, {"state": "saddle 2", "is": "a saddle", "energy_eV": 0.73, "lengths_Å": {"H149–Si10": 1.49, "Si146–Si15": 3.4, "Si146–H149": 3.97}, "angles_deg": {"Si146–H149–Si10": 118, "H149–Si146–Si15": 105}, "imaginary_wavenumber_per_cm": 46, "stiff_vibrations_per_cm": [2175, 2185], "bonded_neighbours_Å": {"Si10": "H149 1.49, Si22 2.35, Si26 2.35, Si9 2.39", "Si15": "Si16 2.33, Si27 2.37, Si31 2.38", "Si146": "H148 1.49, Cl147 2.07, Si11 2.34", "H149": "Si10 1.49"}, "loewdin_charges_e": {"Si10": 0.17, "Si15": -0.11, "Si146": 0.47, "H149": -0.03, "mean of all atoms": 0.04}, "moments_muB": {"cell": 0.0, "Si9": 0.57, "Si146": -0.53}, "gap_eV": {"r²SCAN+rVV10": 0.53, "HSE06-D3(BJ)": 0.83}, "dipole_e_Å": -0.36}, {"state": "the path's end", "is": "a minimum", "energy_eV": -0.52, "lengths_Å": {"H149–Si10": 1.49, "Si146–Si15": 2.41, "Si146–H149": 4.56}, "stiff_vibrations_per_cm": [2176, 2182], "bonded_neighbours_Å": {"Si10": "H149 1.49, Si22 2.34, Si26 2.35, Si9 2.39", "Si15": "Si27 2.34, Si16 2.38, Si31 2.39, Si146 2.41", "Si146": "H148 1.49, Cl147 2.06, Si15 2.41, Si11 2.41", "H149": "Si10 1.49"}, "loewdin_charges_e": {"Si10": 0.17, "Si15": 0.0, "Si146": 0.57, "H149": -0.04, "mean of all atoms": 0.04}, "moments_muB": {"cell": 2.0, "Si16": 0.58, "Si9": 0.57}, "gap_eV": {"r²SCAN+rVV10": 0.76, "HSE06-D3(BJ)": 1.09}, "dipole_e_Å": -0.25}]}, "structures": {"about": "Positions in Å of the reacting groups and the atoms that hold them, with the vacuum along +z. The slab is periodic in its plane, so two bonded atoms may be printed a cell apart. The minima and saddles are r²SCAN+rVV10's.", "the path's start": "Si9 0.80 7.57 15.04; Si10 3.09 7.57 14.90; Si11 8.18 7.58 15.08; Si15 8.12 11.33 15.36; Si16 10.32 11.40 14.64; Si22 3.69 5.56 13.89; Si26 3.69 9.59 13.89; Si27 7.68 9.53 13.86; Si31 7.66 13.14 13.89; Si146 7.39 7.83 17.27; Cl147 7.60 6.08 18.34; H148 8.12 8.90 17.98; H149 5.94 8.16 17.22", "saddle 1": "Si9 0.89 7.58 15.11; Si10 3.31 7.58 15.02; Si11 8.02 7.57 15.06; Si15 8.10 11.33 15.35; Si16 10.31 11.40 14.64; Si22 3.71 5.60 13.86; Si26 3.70 9.56 13.84; Si27 7.66 9.54 13.83; Si31 7.66 13.14 13.89; Si146 6.37 7.65 16.72; Cl147 6.25 5.98 17.92; H148 6.35 8.85 17.61; H149 4.46 7.63 16.18", "saddle 2": "Si9 0.78 7.58 15.07; Si10 3.17 7.57 15.08; Si11 8.20 7.61 15.06; Si15 8.10 11.23 15.34; Si16 10.32 11.39 14.65; Si22 3.68 5.61 13.90; Si26 3.69 9.53 13.89; Si27 7.70 9.50 13.77; Si31 7.65 13.10 13.94; Si146 7.49 8.41 17.14; Cl147 6.18 7.15 18.11; H148 8.59 8.69 18.10; H149 3.66 7.58 16.49", "the path's end": "Si9 0.78 7.58 15.06; Si10 3.17 7.56 15.08; Si11 8.24 7.75 15.09; Si15 8.33 11.13 15.10; Si16 10.70 11.33 15.02; Si22 3.67 5.61 13.89; Si26 3.71 9.53 13.91; Si27 7.74 9.45 13.58; Si31 7.63 13.13 13.99; Si146 7.77 9.45 16.73; Cl147 5.78 9.51 17.27; H148 8.55 9.44 18.00; H149 3.65 7.53 16.49"}, "notes_on_the_results": {"doubts": ["In at least one state a bare dimer is flat, with opposed spins, where the clean face's are buckled. ", "The program warned of the lowest product in HSE06-D3(BJ) (dispersion reference change).", "The total spin changes between the path's start and saddle 1. The crossing between the spin states wasn't calculated, and may lie higher or slow the step.", "The total spin changes between saddle 1 and intermediate 1. The crossing between the spin states wasn't calculated, and may lie higher or slow the step.", "The total spin changes between saddle 2 and the path's end. The crossing between the spin states wasn't calculated, and may lie higher or slow the step."]}, "run_times": ["relaxations with the learned potential PET-MAD and D3(BJ) (149 atoms): 128 s on 8 vCPUs (Intel Xeon).", "r²SCAN+rVV10 relaxation in our DFT code, with the learned potential PET-MAD choosing the steps, 17 runs (149 atoms): 78 to 384 s each on 16 vCPUs (AMD EPYC, Intel Xeon).", "r²SCAN+rVV10 single point in our DFT code, with a search for lower electronic states, 30 runs (149 atoms): 107 to 959 s each on 16 vCPUs (AMD EPYC, AMD EPYC 9755, Intel Xeon, Intel Xeon 6975P-C).", "search for the step's paths with the learned potential PET-MAD and D3(BJ) (149 atoms): 3,248 s on 16 vCPUs (Intel Xeon).", "r²SCAN+rVV10 search for saddles and their ends in our DFT code, with the learned potential PET-MAD choosing the steps, 3 runs (149 atoms): 1,332 to 16,630 s each on 16 vCPUs (AMD EPYC, Intel Xeon).", "rev-vdW-DF2 single point in our DFT code, with a search for lower electronic states, 2 runs (149 atoms): 165 to 177 s each on 16 vCPUs (Intel Xeon).", "RPBE single point in our DFT code, with a search for lower electronic states, 2 runs (149 atoms): 72 to 92 s each on 16 vCPUs (Intel Xeon).", "HSE06-D3(BJ) single point in our DFT code, with a search for lower electronic states, 2 runs (149 atoms): 23 to 27 s each on one H100.", "rev-vdW-DF2 single points on 3 structures in our DFT code, with a search for lower electronic states, 2 runs (149 atoms): 223 to 1,191 s each on 16 vCPUs (AMD EPYC, Intel Xeon).", "RPBE single points on 3 structures in our DFT code, with a search for lower electronic states, 2 runs (149 atoms): 165 to 1,265 s each on 16 vCPUs (AMD EPYC, Intel Xeon).", "HSE06-D3(BJ) single points on 3 structures in our DFT code, with a search for lower electronic states (149 atoms): 53 s on one H200.", "r²SCAN+rVV10 force constants by finite differences in our DFT code, 8 runs (149 atoms): 694 to 12,140 s each on 16 vCPUs (AMD EPYC, Intel Xeon).", "HSE06-D3(BJ) single points on 3 structures in our DFT code, with a search for lower electronic states (149 atoms): 67 s on one H100.", "search for the lowest product with the learned potential PET-MAD and D3(BJ) (149 atoms): 557 s on 16 vCPUs (AMD EPYC)."]}